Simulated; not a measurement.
{"formula": "CdBeS2", "space_group": "I-42d", "property": "point defect", "of": {"defect": "Cd vacancy"}, "method": {"name": "HSE06 supercell at one k-point, with the atoms held where r²SCAN left them after a search in PBEsol, and corrected for its size", "program": "VASP 6.6.1, with our DFT code for the band gap and the permittivities, and pydefect 0.10.1 for the correction", "known_error": "This sort of defect wasn't checked systematically, but donors' levels deeper than 0.1 eV were 0.3 eV from measured ones on average, and anion vacancies' 0.5 eV; it binds localised holes less deeply than our study in r²SCAN, by up to 2 eV in the widest gaps."}, "notes": ["Charges from +4 to −2 were calculated, in a supercell of 48 atoms whose images lie 10.0 Å apart. There, at one mean-value k-point, away from Γ, VASP relaxed 32 defect structures with PBEsol, and then, with r²SCAN, the best at each charge that the defect held. A relaxation stops, often at its first step in the second functional, once it is predicted to gain under 4 meV more in the first or 8 meV in the second, and that gain is counted. One that runs out of steps may have up to 50 meV left. The size correction (after Kumagai and Oba) uses a static permittivity of 8.9 to 9.0 by axis.", "VASP then ran HSE06 on six of the defect's structures and on the perfect cell, with the atoms held. Those are the states that were stable in r²SCAN or might become so, and the hybrid hasn't tested any other charge. The valence-band top is the perfect cell's highest level, moved by r²SCAN's step from its k-point to the true top, and the gap of 3.5 eV is HSE06's by our DFT code.", "At a charge of 0 or above, the vacancy's holes can bond the anions around it in many ways. So further starting structures brought those anions together, or moved one towards the empty site. The most promising new structures, if any, were also relaxed in r²SCAN, and count where it finds them clearly lower. A still lower one isn't ruled out.", "Only the nearest neighbours are listed, so longer bonds may be left out.", "The remaining notes are on the crystal's structure and ground state.", "The gap in r²SCAN is typically 20 to 30% too narrow, by our tests."], "caution": "Some of these results are doubtful; see the notes after them.", "values": {"host_band_gap_eV": 3.52, "stable_charges": null, "transition_levels": [{"charges": "+4/+2", "above_valence_band_eV": null, "below_conduction_band_eV": null}, {"charges": "+2/0", "above_valence_band_eV": 0.73, "below_conduction_band_eV": 2.8}, {"charges": "0/-2", "above_valence_band_eV": 1.26, "below_conduction_band_eV": 2.26}]}, "structure": {"cell": {"a": 5.47, "c": 10.183}, "sites": [["Cd", "4a", 0, 0, 0], ["Be", "4b", 0, 0, 0.5], ["S", "8d", 0.3137, 0.25, 0.125]], "relaxed_in": "r²SCAN", "starting_structure": "a calculated one from the Alexandria database"}, "ground_state": {"method": "r²SCAN", "program": "our DFT code", "energy_above_hull_meV_per_atom": 36, "magnetic_order": "none"}, "notes_on_the_results": {"notes": ["As the Fermi level rises through the gap, the defect's charge seems to go from +4 to +2, then 0, then −2. (+4/+2) isn't settled: at a charge of +3, no state was found that holds its electron, but with a calculated band mass of 0.29 free-electron masses that would be bound too tightly for a hydrogen-like model. Whatever that state's energy, the charges +4 and +2 cross 0.15 eV above the valence-band top and 3.37 eV below the conduction-band bottom. The charge of +2 may not be stable at all, since the state at a charge of +3 may lie lower. (+2/0) lies 0.73 eV above the valence-band top and 2.80 eV below the conduction-band bottom. It takes more than one electron at once, and there the charge +1 lies at most 0.73 eV higher (which is what a free hole adds to the charge of 0), so the size of any negative U isn't known. (0/−2) lies 1.26 eV above the valence-band top and 2.26 eV below the conduction-band bottom. It takes more than one electron at once (negative U), and there the charge −1 lies 0.24 eV higher.", "Counting from the valence-band top, the study from r²SCAN's energies, in the same gap, has (+4/+2) unsettled at 0.09 eV; (+2/0) at 0.69 eV; (0/−1) unsettled at 1.04 eV; (−1/−2) at 1.41 eV. That study's energy at a charge of −1 isn't plain r²SCAN's, whose self-interaction tends to spread a carrier. The trapped hole's energy is taken from its orbital, as calculated in the same structure without that carrier.", "At a charge of −2, its 4 nearest S (at first 2.54 Å away) move about 0.1 Å inwards. At a charge of 0, one S atom nearby moves 1.4 Å, and then has 1 S at 2.12 Å and 1 Be at 2.28 Å. At a charge of +2, one S atom nearby moves 3.0 Å, into the empty site, and then has 2 S at 2.14 to 2.19 Å. At a charge of +4, one S atom nearby moves 2.1 Å, into the empty site, and then has 2 S at 2.01 to 2.10 Å, while one other S atom moves 2.0 Å towards the site, and 4 atoms have between them formed 3 S–S bonds of 2.01 to 2.10 Å.", "With self-interaction taken out, the study in r²SCAN traps a hole 1.41 eV from the valence-band top, at a charge of −1. Methods can differ by half an eV or more on such a carrier, even on one structure.", "HSE06 often makes so wide a gap too narrow, by a few tenths of an eV or, in the widest, by over 2 eV, so levels may lie further from one edge or both than is given, and one just inside the true gap may be missed."]}, "run_times": {"this_property": ["Our DFT code, r²SCAN single point (8 atoms, 75 k-points): 7 s on 4 vCPUs (Intel Xeon).", "Our DFT code, HSE06 single point (8 atoms, 75 k-points): 28 s on 16 vCPUs (Intel Xeon).", "Our DFT code, r²SCAN single point with band energies (8 atoms, 147 k-points, bands at 4 k-points): 8 s on 4 vCPUs (Intel Xeon).", "Our DFT code, r²SCAN DFPT Γ-point phonons, permittivity and Born charges with their ground state (8 atoms, 5×5×5 k-mesh, further k-points of its own for the field's response): 19 s on 16 vCPUs (AMD EPYC).", "pydefect, finite-size charge corrections, 42 runs: 2 to 4 s each on 4 vCPUs, summing to 1.8 min.", "Its runs, timed or not, include those on the perfect crystal, and the semilocal search for the defect's structures."]}}